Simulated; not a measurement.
{"formula": "Li2V2SeS3", "space_group": "P3m1", "property": "refractive index and optical absorption", "method": {"name": "r²SCAN by independent particles, moved to HSE06's gap, without excitons, local fields, phonons or spin–orbit coupling", "program": "dft", "known_error": "We have no test on magnets, and in our tests on 54 other crystals with direct gaps over 1.2 eV, it missed the refractive index measured below the gap by 3% on average."}, "notes": ["HSE06 can open a false gap in a magnetic chalcogenide, pnictide or intermetallic compound of V, Cr, Fe, Co or Ni that is really a metal, or make a real gap far too wide: in one of our tests three times the measured one.", "The onsets share the error of HSE06's gap. In our tests on 44 magnetic insulators of 3d metals, HSE06 missed the measured gap, mostly an edge of absorption, by 0.7 eV on average, and was usually too wide.", "The remaining notes are on the crystal's structure and ground state.", "A non-collinear magnetic order, of which none was calculated, may be lower.", "r²SCAN can choose the wrong magnetic order, or give one to a crystal that really has none."], "caution": "Some of these results are doubtful; see the notes after them.", "structure": {"cell": {"a": 3.356, "c": 12.825}, "sites": [["Li", "1a", 0, 0, 0], ["Li", "1a", 0, 0, 0.4897], ["V", "1a", 0, 0, 0.2425], ["V", "1a", 0, 0, 0.7302], ["Se", "1b", "1/3", "2/3", 0.8553], ["S", "1b", "1/3", "2/3", 0.618], ["S", "1c", "2/3", "1/3", 0.1283], ["S", "1c", "2/3", "1/3", 0.3561]], "relaxed_in": "r²SCAN", "starting_structure": "a calculated one from the Open Quantum Materials Database"}, "values": {"refractive_index_at_long_wavelengths": 3.33, "electronic_permittivity": 11.2, "refractive_index_at_589_nm": 3.04, "refractive_index_at_589_nm_by_polarisation": {"across c": 2.96, "along c": 2.9}, "birefringence_at_long_wavelengths": 0.972, "birefringence_at_589_nm": 1.006, "abbe_number": null, "onset_of_direct_absorption_at_1_per_μm_eV": 1.46, "onset_above_band_gap_eV": 0.39, "onset_of_direct_absorption_at_10_per_μm_eV": 1.51, "direct_absorption_at_589_nm_per_μm": 26, "efficiency_of_an_ideal_solar_cell_0.5_μm_thick_by_direct_absorption_percent": 23.9}, "ground_state": {"method": "r²SCAN", "program": "dft", "energy_above_hull_meV_per_atom": null, "magnetic_order": "antiferromagnetic"}, "notes_on_the_results": {"notes": ["Every transition is moved up by 0.95 eV, which makes the least direct gap 1.21 eV, as in HSE06. The band gap in HSE06 is 1.07 eV, and without phonons nothing is absorbed between the two.", "The transition across r²SCAN's least direct gap is forbidden or nearly so: its Kane energy 2|p|²/m is under 0.01 eV. The first transition at that point whose mean Kane energy is 1 eV or more lies 3.04 eV higher.", "The polarisations' onsets lie close together: their spread, from where one reaches 1 per μm to where all do, is 0.07 eV.", "Up to 8 eV, the mean ε₂, smoothed by 0.1 eV, has peaks of 10 at 1.7 eV, 11 at 2.8 eV, 6.5 at 3.5 eV and 11 at 5.1 eV.", "Light of 589 nm lies above the direct gap, so the index there is the real part of a complex one, which we haven't tested and which can change fast with the wavelength. The mean index doesn't rise from 656 nm to 486, where it is 3.49 and 3.35, so it has no Abbe number.", "The mean indices, the absorption, its onsets and the efficiency are from n and k averaged over the three principal polarisations, whose permittivities are the eigenvalues of the complex tensor. The electronic permittivity is the mean of those eigenvalues in the static limit, and so needn't be the mean index squared. At 589 nm the three polarisations have indices of 2.60, 2.90 and 3.60, and coefficients 4πk/λ of 59, 1.3 and 19 per μm. The calculated state has less symmetry than the space group, so the principal polarisations aren't those that the space group singles out, and this spectrum is that of one domain. A figure across c is from ε averaged over that plane. Where the polarisations differ much, a real film or powder can be far from their mean, depending on its grains' size and orientation. Strong transitions at lower photon energies push at least one polarisation's ε₁ near or below zero there. Local fields and those transitions' lifetimes would move and weaken that resonance, so the values at this wavelength are only rough.", "Sunlight (AM1.5G) offers 44.9 mA/cm² above the band gap of 1.07 eV, of which a film 500 nm thick on a mirror, with no reflection at its front, absorbs 33.7 by direct transitions. With only the radiative loss of a perfect absorber with that gap, a film's efficiency would be 23.9%. That is as uncertain as the absorption near the edge.", "The shift exceeds the gap that it corrects, so the strength of the absorption near the edge is uncertain. Where that absorption is strong, the index is uncertain too, even at long wavelengths. In a magnet one shift for all transitions is crude, and those within an ion's own shell, which colour many such crystals, are missing. Its magnetic order, with its orbitals, has less symmetry than the given structure, and so adds to any difference between polarisations. Domains, or warmth, would average that part out.", "The order of its spins splits polarisations that the given structure makes alike, so the spread of the onsets is unsure, and the birefringence may owe something to that order.", "The remaining notes are on the crystal's structure and ground state.", "In its magnetic order, a distortion shifts atoms by up to 0.01 Å, which is averaged out in the structure that is given.", "Calculated moments can open a gap as narrow as this crystal's in one that is really a metal, as r²SCAN's do in TaSe₂, though a real gap may also be wider."]}, "run_times": {"this_property": ["HSE06 single point with band energies (32 atoms, 18 k-points, bands at 9 k-points, spin-polarised): 4.9 min on 16 vCPUs (Intel Xeon).", "PBEsol+U single point (32 atoms, 9 k-points, spin-polarised): 75 s on 4 vCPUs (Intel Xeon).", "PBEsol+U single point (32 atoms, 9 k-points, spin-polarised): 25 s on 16 vCPUs (Intel Xeon).", "PBEsol+U search for the lowest filling of the orbitals (32 atoms, 9 k-points, spin-polarised, light settings): 3.6 min on 4 vCPUs (Intel Xeon).", "HSE06 single point with band energies (32 atoms, 18 k-points, bands at 9 k-points, spin-polarised): 12 min on 32 vCPUs (Intel Xeon).", "r²SCAN single point with independent-particle optics (32 atoms, 80 k-points, 143 empty bands, k·p interpolation between the k-points, spin-polarised): 52 min on 16 vCPUs (Intel Xeon).", "r²SCAN single point with independent-particle optics (32 atoms, 80 k-points, 1 k-point for the optics, 78 empty bands, spin-polarised): 13 min on 4 vCPUs (Intel Xeon).", "Together these used 23 vCPU-hours."]}}